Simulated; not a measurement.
{"formula": "CaBi4O9", "space_group": "P2/c", "property": "point defect", "of": {"defect": "interstitial H"}, "method": {"name": "HSE06 supercell at one k-point, with the atoms held where r²SCAN left them after a search in PBEsol, and corrected for its size", "program": "VASP 6.6.1, with our DFT code for the band gap and the permittivities, and pydefect 0.10.1 for the correction", "known_error": "This sort of defect wasn't checked systematically, but donors' levels deeper than 0.1 eV were 0.3 eV from measured ones on average, and anion vacancies' 0.5 eV."}, "notes": ["Charges from +1 to −1 were calculated, in a supercell of 56 atoms whose images lie 10.0 Å apart. There, at one mean-value k-point, away from Γ, VASP relaxed twelve defect structures with PBEsol, and then, with r²SCAN, the best at each charge that the defect held. A relaxation stops, often at its first step in the second functional, once it is predicted to gain under 4 meV more in the first or 8 meV in the second, and that gain is counted. One that runs out of steps may have up to 50 meV left. The size correction (after Kumagai and Oba) uses a static permittivity of 21 to 30 by axis.", "Only its likeliest places were calculated, so a lower one may have been missed. Only the nearest neighbours are listed, so longer bonds may be left out.", "The remaining notes are on the crystal's structure and ground state.", "The gap in r²SCAN is typically 20 to 30% too narrow, by our tests."], "caution": "Some of these results are doubtful; see the notes after them.", "structure": {"cell": {"a": 8.248, "b": 5.712, "c": 11.406, "beta": 129.98}, "sites": [["Ca", "2e", 0, 0.2399, 0.25], ["Bi", "4g", 0.202, 0.2992, 0.0497], ["Bi", "4g", 0.3882, 0.2491, 0.8541], ["O", "2f", 0.5, 0.4274, 0.25], ["O", "4g", 0.1062, 0.4219, 0.6372], ["O", "4g", 0.1792, 0.0747, 0.1744], ["O", "4g", 0.2694, 0.047, 0.9523], ["O", "4g", 0.2896, 0.4846, 0.4449]], "relaxed_in": "r²SCAN", "starting_structure": "a calculated one from the Materials Project"}, "values": {"host_band_gap_eV": 2.19, "stable_charges": null, "transition_levels": [{"charges": "+1/-1", "above_valence_band_eV": null, "below_conduction_band_eV": null}]}, "ground_state": {"method": "r²SCAN", "program": "our DFT code", "energy_above_hull_meV_per_atom": 26, "magnetic_order": "none"}, "notes_on_the_results": {"notes": ["VASP then ran HSE06 on three of the defect's structures and on the perfect cell, with the atoms held. Those are the states that were stable in r²SCAN or might become so, and the hybrid hasn't tested any other charge. The valence-band top is the perfect cell's highest level, moved by r²SCAN's step from its k-point to the true top, and the gap of 2.2 eV is HSE06's by our DFT code. These values leave out spin–orbit coupling, which narrows the ground state's gap by 0.05 eV.", "As the Fermi level rises through the gap, the defect's charge seems to go from +1 to −1. (+1/−1) isn't settled: at a charge of 0, the search for a trapped electron found only one that has at most a quarter of its orbital on any one atom, and whose depth this method can't give. Such a carrier can still be a small polaron that one atom shares with its neighbours. By r²SCAN or r²SCAN+rVV10, with the self-interaction taken out, most that we examined had over two thirds of their orbital on seven atoms. Whatever that state's energy, the charges +1 and −1 cross 1.49 eV above the valence-band top and 0.70 eV below the conduction-band bottom, so the donor level is at least that deep. The charge of −1 may not be stable at all, since the state at a charge of 0 may lie lower.", "Counting from the valence-band top, the study from r²SCAN's energies, in the same gap, has (+1/−1) unsettled at 1.44 eV.", "At a charge of +1, it has 1 O at 1.00 Å. At a charge of −1, it has 1 O at 1.00 Å, and one O atom has moved 0.8 Å off its site.", "In r²SCAN the lowest state at a charge of −1 came from the proton's own structure, and lies 0.13 eV below the best from the other starting structures. From +1 to that state the H stays bonded to O, and one Bi–O bond lengthens from 2.04 to 2.38 Å."]}, "run_times": {"this_property": ["Our DFT code, r²SCAN single point (28 atoms, 24 k-points): 11 s on 4 vCPUs (Intel Xeon 6975P-C).", "Our DFT code, HSE06 single point with band energies (28 atoms, 48 k-points, bands at 2 k-points): 2.9 min on 32 vCPUs (AMD EPYC).", "Our DFT code, r²SCAN single point with band energies (28 atoms, 48 k-points, bands at 4 k-points): 22 s on 4 vCPUs (AMD EPYC 9R14).", "Our DFT code, r²SCAN DFPT Γ-point phonons, permittivity and Born charges with their ground state (28 atoms, 48 k-points, further k-points of its own for the field's response): 8 s on one H100 GPU.", "pydefect, finite-size charge corrections, 24 runs: 1 to 3 s each on 4 vCPUs (AMD EPYC), summing to 50 s.", "Its runs, timed or not, include those on the perfect crystal, and the semilocal search for the defect's structures."]}}